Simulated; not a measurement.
{"formula": "Al2GeO4F2", "space_group": "Pnma", "property": "Seebeck coefficient against doping and temperature", "of": {"carriers": "electrons"}, "method": {"name": "Boltzmann equation at a constant relaxation time, on r²SCAN's bands with spin–orbit coupling", "program": "The DFT code and BoltzTraP2 26.3.1", "known_error": "In our only tests with gaps over 1 eV in r²SCAN, on three oxides and TiCoSb, whose gaps reach 2.2 eV, it fell short of all 14 measured coefficients, typically by a third. Our checks add no k-points between the lines that a note describes, so a value can occasionally be off by several times what they show, above all where many bands cross near an edge, as in a supercell."}, "notes": ["Each mass is that of one parabolic band with as many electrons and the same conductivity or Seebeck coefficient.", "The values without an axis are for grains of all orientations side by side.", "While one sign of carrier conducts, the coefficient depends on how the relaxation time changes with energy, and not on its length. The second set of values has scattering in proportion to the density of states, which in doped crystals missed measurements by more, nearly always falling short, and sometimes had the wrong sign.", "The highest power factor is sought among the dopings of 10¹⁷ to 10²¹ per cm³ that give the coefficient the carriers' own sign, and leave the Fermi level within 0.5 eV of the gap.", "Doping only moves the Fermi level in the static crystal's bands, which is crude at 10²¹ per cm³. Phonon drag and polarons are left out, and whether the crystal can be so doped or so heated isn't calculated.", "The remaining notes are on the crystal's structure and ground state.", "The gap in r²SCAN is typically 20 to 30% too narrow, by our tests."], "structure": {"cell": {"a": 8.988, "b": 8.529, "c": 4.758}, "sites": [["Al", "8d", 0.131, 0.082, 0.093], ["Ge", "4c", 0.4399, 0.25, 0.9003], ["O", "4c", 0.0345, 0.25, 0.2786], ["O", "4c", 0.2462, 0.25, 0.9563], ["O", "8d", 0.0088, 0.5838, 0.2063], ["F", "8d", 0.249, 0.5534, 0.8959]], "relaxed_in": "r²SCAN", "starting_structure": "a measured one from the Crystallography Open Database"}, "values": {"net_doping_per_cm3": [1e+18, 1e+19, 1e+20, 1e+21], "seebeck_coefficient_microvolt_per_K": {"300 K": [-392, -202, -63, null], "600 K": [-483, -287, -116, null], "900 K": [-536, -340, -158, null]}, "seebeck_coefficient_with_scattering_by_density_of_states_microvolt_per_K": {"300 K": [-347, -162, -40, null], "600 K": [-435, -241, -80, null], "900 K": [-486, -290, -113, null]}, "seebeck_coefficient_by_axis_microvolt_per_K": {"a": {"300 K": [-393, null, -64, null], "600 K": [-483, -288, -117, null], "900 K": [-537, -340, -158, null]}, "b": {"300 K": [null, -202, -63, null], "600 K": [-482, -287, -116, null], "900 K": [-536, -339, -157, null]}, "c": {"300 K": [-392, -202, -63, null], "600 K": [-483, -288, -117, null], "900 K": [-537, -340, -158, null]}}, "conductivity_over_relaxation_time_1e18_per_ohm_m_s": {"300 K": [0.061, 0.6, 5.7, null], "600 K": [0.059, 0.59, 5.6, null], "900 K": [0.057, 0.57, 5.5, null]}, "conductivity_over_relaxation_time_by_axis_1e18_per_ohm_m_s": {"a": {"300 K": [0.06, null, 5.7, null], "600 K": [0.058, 0.58, 5.6, null], "900 K": [0.056, 0.56, 5.4, null]}, "b": {"300 K": [null, 0.57, 5.4, null], "600 K": [0.056, 0.55, 5.3, null], "900 K": [0.054, 0.53, 5.1, null]}, "c": {"300 K": [0.065, 0.64, 6.1, null], "600 K": [0.063, 0.62, 6.0, null], "900 K": [0.061, 0.6, 5.8, null]}}, "fermi_level_above_the_conduction_band_bottom_eV": {"300 K": [-0.05, 0.02, 0.16, null], "600 K": [-0.16, -0.03, 0.15, null], "900 K": [-0.29, -0.11, 0.12, null]}, "conductivity_mass_in_electron_masses": {"300 K": [0.46, 0.47, 0.49, null], "600 K": [0.48, 0.48, 0.5, null], "900 K": [0.5, 0.5, 0.52, null]}, "seebeck_mass_in_electron_masses": {"300 K": [0.46, 0.46, 0.46, null], "600 K": [0.46, 0.46, 0.47, null], "900 K": [0.47, 0.47, 0.47, null]}, "highest_power_factor_over_relaxation_time_1e10_W_per_m_K2_s": {"300 K": 2.8, "600 K": 7.7, "900 K": 14}, "doping_at_that_power_factor_per_cm3": {"300 K": 3e+19, "600 K": 7e+19, "900 K": 1e+20}, "seebeck_coefficient_at_that_power_factor_microvolt_per_K": {"300 K": -131, "600 K": -136, "900 K": -135}, "gap_of_these_bands_eV": 5.23}, "ground_state": {"method": "r²SCAN", "program": "dft", "energy_above_hull_meV_per_atom": 0, "magnetic_order": "none"}, "notes_on_the_results": {"notes": ["The bands have a gap of 5.23 eV, against a gap of 5.23 eV without spin–orbit coupling.", "Within 0.3 eV of their bottom, the conduction bands have minima at Γ (one valley).", "The sums count the calculated bands' states within 1.2 eV of the band edges, with BoltzTraP2's limit on the Fermi function's argument (fd._FD_XMAX) set to 60. For the second set, our script finds the mean squared velocity at each energy in bins of 0.005 meV, on up to eight randomly shifted k-meshes.", "BoltzTraP2 interpolated the bands from 274 k-points that symmetry leaves distinct, and misses further points near the edges by about 1 meV. The crystal's lattice planes lie up to 9.0 Å apart, so each k-point near a band edge was put on a line of 12 across the zone, at right angles to those planes. As a check, the sums were repeated with lines of half as many, and with a Fourier series that is smoother from one line to the next, each time with other random shifts. That changes the given tables of Seebeck coefficients and conductivities by 5% or less, with a coefficient's size taken as at least 86 μV/K and at most 500. Any that it changes by over 5%, or doesn't give, is null, as is an axis's coefficient wherever its conductivity is. So is any mass or power factor that rests on one, or itself changes by over 10%, or whose best doping isn't settled.", "A Seebeck coefficient is also null where the Fermi level would lie over 0.5 eV beyond the gap, which wasn't calculated."]}, "run_times": {"this_property": ["r²SCAN+SOC single point with band energies, 3 runs (36 atoms, 24 k-points): from 28 s (bands at 29 k-points) to 63 s (bands at 74 k-points) on 16 vCPUs (AMD EPYC), summing to 2.1 min.", "r²SCAN+SOC single point with band energies (36 atoms, 24 k-points, bands at 173 k-points): 4.8 min on 16 vCPUs (Intel Xeon).", "BoltzTraP2, band interpolation and Boltzmann transport, 3 runs (36 atoms, 16 bands): from 20 s (274 irreducible k-points) to 21 s (190 irreducible k-points) on 4 vCPUs (Intel Xeon), summing to 61 s.", "BoltzTraP2, band interpolation and search for valleys (36 atoms, 16 bands, 107 irreducible k-points): 3 s on 4 vCPUs (AMD EPYC).", "Together these used 1.9 vCPU-hours."]}}